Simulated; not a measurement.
{"formula": "Ce2Ni5B4", "space_group": "C2/m", "property": "surface energy and work function", "of": {"face": "(1 1 0)", "termination": "B, with Ni at 0.30 Å beneath it as cut"}, "method": {"name": "r²SCAN on a slab", "program": "dft", "known_error": "In our r²SCAN tests on four faces of Fe and Ni, work functions were 0.25 to 1.0 eV too low, and Fe's mean surface energy matched measurement; other magnets' are untested."}, "notes": ["The slab was started in the crystal's magnetic order, and no other was tried at the face.", "Its f electrons can settle in other orbitals than the crystal's, which isn't checked directly. In our tests that moved a metal's surface energy by about 0.1 J/m², and made an oxide's far too high.", "The surface stress is rough: in our test on one face of a metal, it went from 0.8 to 1.9 N/m with the mesh and the thickness.", "The moments are sizes, for each element's outermost atoms, however deep those lie. Each is within a sphere whose radius is about 0.4 of its atom's shortest bond, so a change in that bond at the face changes the value by that alone.", "The cut breaks 19.2 Ce–Ni (2.88 to 3.30 Å), 19.2 Ni–B (2.05 to 2.19 Å), 12.8 Ce–B (2.84 to 2.92 Å), 9.6 Ni–Ni (2.50 to 2.74 Å), 6.4 Ce–Ce (3.39 to 3.73 Å) and 3.2 B–B (1.75 Å) bonds per nm², for the two new faces together.", "The slab is bare and stoichiometric. A learned potential (PET-OMat) chose its cut and starting positions, from which r²SCAN relaxed it. A reconstruction may have been missed, and no other thickness was tried.", "The remaining notes are on the crystal's structure and ground state.", "r²SCAN leaves the 4f electron of trivalent Ce at the Fermi level, which can make an insulator a metal. A partly filled 4f shell has several states in r²SCAN, and a calculation can end in one that is up to 0.1 eV per atom above the lowest.", "r²SCAN can give a metal moments that are too large, or that the real one lacks, and can choose the wrong order."], "caution": "Some of these results are doubtful; see the notes after them.", "values": {"surface_energy_J_per_m2": 1.72, "work_function_eV": 3.25, "tensile_surface_stress_averaged_over_directions_N_per_m": 1.8, "outer_atoms_move_out_from_slab_middle_A": {"B": -0.5}, "moment_within_spheres_of_topmost_atoms_μB": {"Ce": 0.87}, "their_moment_within_spheres_in_the_crystal_μB": {"Ce": 0.64}}, "structure": {"cell": {"a": 9.653, "b": 5.097, "c": 6.603, "beta": 124.32}, "sites": [["Ce", "4i", 0.268, 0, 0.8472], ["Ni", "2a", 0, 0, 0], ["Ni", "8j", 0.0789, 0.2552, 0.374], ["B", "4i", 0.2217, 0, 0.334], ["B", "4i", 0.4037, 0, 0.3571]], "relaxed_in": "r²SCAN", "starting_structure": "a calculated one from the Materials Project", "slab": {"atoms": 66, "thickness_A": 12.9, "surface_cell": {"a": 6.6, "b": 9.53, "gamma": 83.0}}}, "ground_state": {"method": "r²SCAN", "program": "dft", "energy_above_hull_meV_per_atom": 14, "magnetic_order": "antiferromagnetic"}, "notes_on_the_results": {"notes": ["Those differ slightly, which adds to the error of any difference between the runs, and can by itself fail a check."]}, "run_times": {"this_property": ["The learned potential PET-OMat, first guess at the structure, which DFT may not use (22 atoms): 9 s on 4 vCPUs (AMD EPYC).", "The learned potential PET-OMat, screening and relaxations of candidate slabs, 4 runs: from 69 s (at most 96 atoms, 1 face) to 5.8 min (at most 96 atoms, 12 faces) on 16 vCPUs (AMD EPYC), summing to 9.8 min.", "r²SCAN relaxation in a fixed cell, with its SCF unconverged, 3 runs (32 k-points, spin-polarised, cell with vacuum): from 34 min (44 atoms) to 92 min (66 atoms) on 16 vCPUs (AMD EPYC), summing to 3.1 h.", "r²SCAN relaxation in a fixed cell (44 atoms, 32 k-points, spin-polarised, cell with vacuum, 7 steps): 2.5 h on 32 vCPUs (AMD EPYC).", "r²SCAN single point, with its SCF unconverged (44 atoms, 66 k-points, spin-polarised, cell with vacuum): 67 min on 16 vCPUs (AMD EPYC).", "r²SCAN single point (44 atoms, 66 k-points, spin-polarised, cell with vacuum): 4.1 h on 32 vCPUs (Intel Xeon).", "r²SCAN single point, 4 runs (spin-polarised): from 1.8 min (22 atoms, 792 k-points) to 11 min (66 atoms, 54 k-points, cell with vacuum) on 16 vCPUs (AMD EPYC), summing to 20 min.", "r²SCAN relaxation in a fixed cell, 2 runs (spin-polarised, cell with vacuum): 3.9 min (44 atoms, 32 k-points, 5 steps) and 7.7 min (66 atoms, 24 k-points, 6 steps) on 16 vCPUs (AMD EPYC).", "r²SCAN relaxation in a fixed cell, out of memory (66 atoms, 32 k-points, spin-polarised, cell with vacuum): 5 s on 32 vCPUs (AMD EPYC).", "Together these used 287 vCPU-hours.", "These runs were for 4 cuts of its faces together."]}}